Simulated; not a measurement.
{"formula": "V3Mo3Al2", "space_group": "R32", "property": "electric field gradients and quadrupole couplings", "method": {"name": "r²SCAN", "program": "dft", "known_error": "In our tests on 74 crystals, none a known magnet or with a U, 83 quadrupole couplings lay typically 10% from the measured ones, but small ones can be far off, and in four salts with nearly degenerate d orbitals Fe's Mössbauer splittings were mostly 1.6 to 3 times too large."}, "notes": ["The gradients are for atoms at rest. Vzz is the tensor's principal value of largest size. A coupling is the size of eQVzz/h, for the isotope's tabulated quadrupole moment Q (Stone, IAEA, INDC(NDS)-0833, 2021).", "The gradients are those of the magnetic state, whose order, uneven filling of the orbitals or slight distortion can give a site a gradient or an asymmetry that the structure's symmetry forbids. Where it makes a site's atoms differ, the largest is given. An NQR line leaves out the hyperfine field of that order, which would split it."], "caution": "Some of these results are doubtful; see the notes after them.", "values": {"sites": {"V": {"Vzz_1e21_V_per_m2": 2.45, "asymmetry": 0.26, "isotope": "51V", "quadrupole_coupling_size_MHz": 3.07, "highest_NQR_line_MHz": 0.654}, "Mo": {"Vzz_1e21_V_per_m2": 15.9, "asymmetry": 0.1, "isotope": "95Mo", "quadrupole_coupling_size_MHz": 8.48, "highest_NQR_line_MHz": 2.54}, "Al": {"Vzz_1e21_V_per_m2": 0.19, "asymmetry": 0.0, "Vzz_axis": "along c", "isotope": "27Al", "quadrupole_coupling_size_MHz": 0.682, "highest_NQR_line_MHz": 0.205}}}, "structure": {"cell": {"a": 6.888, "c": 8.394}, "sites": [["V", "9d", 0.2556, 0, 0], ["Mo", "9e", 0.7501, 0, 0.5], ["Al", "6c", 0, 0, 0.2452]], "relaxed_in": "r²SCAN", "starting_structure": "a calculated one from the Open Quantum Materials Database"}, "ground_state": {"method": "r²SCAN", "program": "dft", "energy_above_hull_meV_per_atom": 15, "magnetic_order": "ferromagnetic"}, "notes_on_the_results": {"notes": ["By Löwdin's projections, Al's p orbital along the axis of Vzz holds 0.86 electrons, and the two across it 0.86 each on average. These counts move charge from anions to cations, so they compare only between sites with like neighbours, and to about 0.03 electron. In our tests an imbalance of under 0.2 electron followed the gradient poorly.", "At V and Mo, a coarser mesh of k-points may change the gradient by up to a quarter, or by 0.04 × 10²¹ V/m² where it is small.", "The remaining notes are on the crystal's structure and ground state.", "DFT often gives a metal weak moments that the real one lacks, so this one's may not be real."]}, "run_times": {"this_property": ["r²SCAN single point with electric field gradients, 2 runs (8 atoms, spin-polarised): 63 s (2,048 k-points) and 80 s (3,456 k-points) on 16 vCPUs (AMD EPYC).", "r²SCAN single point (8 atoms, 864 k-points, spin-polarised): 31 s on 16 vCPUs (AMD EPYC).", "Together these used 46 vCPU-minutes."]}}